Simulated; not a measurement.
{"formula": "LaCu3Cr4O12", "space_group": "Im-3", "property": "altermagnetism and spin splitting", "method": {"name": "r²SCAN+U (U = 3 eV on Cu and 1 eV on Cr)", "program": "dft", "known_error": "Its classing of a given order agreed with a second analysis for all 137 antiferromagnets in our tests, so it is as sure as the calculated order and structure."}, "notes": ["In the calculated order, spins are opposed in all of the Cr–Cr pairs at 3.66 Å and in none at 5.18 Å. The real crystal's pattern can be another.", "The remaining notes are on the crystal's structure and ground state.", "In our tests on oxides, the gap in r²SCAN with a U missed measured ones by 0.5 eV on average, and was about as often too wide as too narrow.", "r²SCAN+U can choose the wrong magnetic order, or give one to a crystal that really has none."], "values": {"is_altermagnet": false, "largest_spin_moment_within_a_sphere_μB": 2.22, "best_other_order_less_best_altermagnet_meV_per_magnetic_atom": -41}, "measured": ["Measured: ordered moment 1.6 μB (for Cr, 5 K, neutron powder diffraction)."], "structure": {"cell": {"a": 7.32}, "sites": [["La", "2a", 0, 0, 0], ["Cu", "6b", 0, 0.5, 0.5], ["Cr", "8c", 0.25, 0.25, 0.25], ["O", "24g", 0, 0.174, 0.3099]], "relaxed_in": "r²SCAN+U (U = 3 eV on Cu and 1 eV on Cr)", "starting_structure": "a calculated one from the Open Quantum Materials Database"}, "ground_state": {"method": "r²SCAN+U", "program": "dft", "energy_above_hull_meV_per_atom": 19, "magnetic_order": "antiferromagnetic"}, "notes_on_the_results": {"notes": ["It isn't an altermagnet, since a translation takes one spin's atoms to the other's, which makes the two spins' bands the same at every k-point. Of the orders that were searched, the best altermagnet lies 41 meV per Cr higher. That compares the best order of each sort on the structure and k-points of the search's rougher runs, and so leaves out what each gains by relaxing."]}}